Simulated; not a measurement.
{"formula": "La5Pd5Au2", "space_group": "C2/m", "property": "Bader charges", "method": {"name": "r²SCAN, with Bader's analysis of the density", "program": "our DFT code", "known_error": "In our tests on over 100 crystals, our DFT code's and VASP's mean charges of an element differed by 0.01 e in the median, and by about 0.3 e at most, in perchlorates, where our DFT code's match a calculation with all the electrons."}, "notes": ["Sites are numbered by element in the order of the structure's list, and are given only where an element's atoms differ by 0.05 e or more.", "A Bader charge is not an oxidation state: in a salt it's usually smaller, and in an alloy it also counts how the atoms share the space.", "Our own script averages the atoms' charges, and gives any maximum of the density on a bond between two like atoms of a non-metal or metalloid to those atoms.", "Electrons between the atoms, as in an electride, count as an atom's unless the density has a maximum there.", "The values leave out spin–orbit coupling."], "structure": {"cell": {"a": 15.85, "b": 4.143, "c": 11.399, "beta": 127.7}, "sites": [["La", "2a", 0, 0, 0], ["La", "4i", 0.0991, 0, 0.4198], ["La", "4i", 0.1975, 0, 0.8263], ["Pd", "2d", 0, 0.5, 0.5], ["Pd", "4i", 0.2818, 0, 0.3408], ["Pd", "4i", 0.4227, 0, 0.1355], ["Au", "4i", 0.3602, 0, 0.7434]], "relaxed_in": "r²SCAN", "starting_structure": "a calculated one from the Alexandria database"}, "values": {"mean_charges_e": {"La": 1.49, "Pd": -1.08, "Au": -1.04}, "charges_of_unlike_sites_e": {"La1": 1.6, "La2": 1.52, "La3": 1.41, "Pd1": -1.03, "Pd2": -0.89, "Pd3": -1.29}, "mean_basin_volumes_Å3": {"La": 22.7, "Pd": 26.1, "Au": 26.1}}, "ground_state": {"method": "r²SCAN", "program": "our DFT code", "energy_above_hull_meV_per_atom": 47, "magnetic_order": "none"}, "run_times": {"this_property": ["Our DFT code, r²SCAN single point with Bader charges (12 atoms, 320 k-points): 25 s on 16 vCPUs (AMD EPYC)."]}}